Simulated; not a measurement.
{"formula": "CaMgSi", "space_group": "Pnma", "property": "sound speeds, the Debye temperature, and rough estimates of the thermal conductivity", "method": {"name": "Christoffel's equation for sound, starting from the crystal as relaxed in optB86b-vdW", "program": "VASP 6.6.1", "run_in": "optB86b-vdW", "by_quantity": ["Debye temperature, longitudinal speed of sound, transverse speed of sound: optB86b-vdW, from the elastic constants"], "in_general": "The elastic constants, from strained cells in the ground state's own method, give the speeds and the Debye temperature. Cahill's model gives the conductivity of a glass, and Slack's formula a rough one for the crystal, with no scattering calculated and the anharmonicity guessed from Poisson's ratio. In our test on 51 measured crystals, with r²SCAN's elastic constants, Slack's was typically off by a factor of 2.6, either way. The ground state's own program gives the stresses. Our own scripts fit the elastic constants to them, and apply the published formulas."}, "values": {"longitudinal_sound_speed_of_a_polycrystal_in_km/s": 6.92, "shear_sound_speed_of_a_polycrystal_in_km/s": 4.3, "Debye_mean_of_the_sound_speeds_in_km/s": 4.73, "highest_sound_speed_in_any_direction_in_km/s": 7.32, "lowest_sound_speed_in_any_direction_in_km/s": 3.81, "acoustic_impedance_of_a_polycrystal_in_MRayl": 15.8, "Debye_temperature_from_the_elastic_constants_in_K": 499, "least_lattice_thermal_conductivity_at_300_K_by_Cahill's_model_in_W/(m_K)": 0.93, "lattice_thermal_conductivity_at_300_K_by_Slack's_formula_in_W/(m_K)": null}, "structure": {"cell": {"a": 7.414, "b": 4.408, "c": 8.257}, "sites": [["Ca", "4c", 0.0193, 0.25, 0.1807], ["Mg", "4c", 0.1446, 0.25, 0.5634], ["Si", "4c", 0.2691, 0.25, 0.8845]], "relaxed_in": "optB86b-vdW", "starting_structure": "a measured one from the Crystallography Open Database"}, "notes_on_the_results": {"notes": ["Sound, from the elastic constants by VASP's optB86b-vdW: in a polycrystal 6.92 km/s lengthwise and 4.30 in shear, from a bulk modulus of 52.8 GPa, a shear modulus of 42.2 GPa and a density of 2.28 g/cm³. Its acoustic impedance is 15.8 MRayl.", "The three waves' speeds in km/s are 6.90, 4.42 and 4.21 along a; 7.07, 4.71 and 4.42 along b; 6.38, 4.71 and 4.21 along c. Over all directions they range from 3.81 to 7.32.", "Debye temperature: 499 K, from a mean speed of 4.73 km/s, which is over the single crystal's directions and weights the slowest waves most.", "Cahill's model gives 0.93 W/(m K) at 300 K for the conductivity that its lattice would have as a glass, which is roughly the least that it could have.", "In optB86b-vdW it is a metal, whose electrons carry and scatter heat, so Slack's estimate is left out."]}, "run_times": {"this_calculation": ["The learned potential PET-OMat, finite-difference Hessian to precondition DFT's relaxation, 6 runs (12 atoms): 8 to 9 s each on 4 vCPUs (Intel Xeon), summing to 49 s.", "VASP, optB86b-vdW relaxation in a fixed cell for the elastic constants, 6 runs (12 atoms, 728 k-points, 3 steps): 16 to 24 min each on 16 vCPUs, summing to 2.0 h.", "Together these used 32 vCPU-hours."]}}